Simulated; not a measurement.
{"formula": "Cs3TcF7", "space_group": "P4/mbm", "property": "orbital make-up of the electronic states", "method": {"name": "r²SCAN, with Löwdin's projections of the states", "program": "our DFT code", "known_error": "In our tests on 61 crystals, our DFT code and VASP agreed within 0.05 eV on a centre and 1 point on a share nine times in ten, but another choice of orbitals often changes a share by 10 to 60% of itself, and typically moves a centre by 0.1 eV, or by 0.3 for an early metal's d and 0.7 for a metal's p."}, "notes": ["Our DFT code projects the states on free atoms' orbitals, made orthogonal by Löwdin's method, and our own script averages over energy, so counts and shares are approximate.", "A shell's centre is the mean energy of the middle 80% of its filled states, over all its element's atoms, and its marks are the means around their 10% and 90% points. Its count includes its share of the bonds, so a formally empty shell has one too.", "What a shell has below the lowest energy that is counted, as in the 2s bands of N, O and F, is left out, so its count can be short.", "Energies are from the valence-band top, and states are counted down to −12 eV, or −17 for Cs 5p. A shell may have gaps between its marks, so its centre is a mean and needn't be a level. Weight in a distant band can pull a mark far out, and the centre too.", "The shares of the highest filled and the lowest empty state are means over any states that are degenerate with them. Those within 0.3 eV can differ, since a flatter band nearby can outweigh that state.", "The rest of the states lies in shells that aren't named, such as most elements' outer s, or in no orbital, as between the atoms. Most metals' empty p shells aren't projected on, so their neighbours' counts and shares take in part of that weight.", "The empty d shell of Cs isn't projected on, so the other atoms' shares take in part of that weight.", "These states are calculated without spin–orbit coupling, which would split Cs 5p.", "The remaining notes are on the crystal's structure and ground state.", "r²SCAN can choose the wrong magnetic order, or give one to a crystal that really has none."], "caution": "The crystal's structure or ground state is in some doubt; see the notes after the results.", "structure": {"cell": {"a": 8.466, "c": 6.357}, "sites": [["Cs", "2a", 0, 0, 0], ["Cs", "4h", 0.1901, 0.6901, 0.5], ["Tc", "2d", 0, 0.5, 0], ["F", "2b", 0, 0, 0.5], ["F", "4g", 0.1621, 0.6621, 0], ["F", "8k", 0.3873, 0.8873, 0.2196]], "relaxed_in": "r²SCAN", "starting_structure": "a calculated one from the Alexandria database"}, "values": {"filled_shells": {"Cs 5p": {"electrons_per_atom": 5.9, "centre_eV": -6.41, "lower_mark_eV": -6.9, "upper_mark_eV": -5.1}, "Tc 4d": {"electrons_per_atom": 4.5, "centre_eV": -3.18, "lower_mark_eV": -6.3, "upper_mark_eV": 0.0}, "F 2p": {"electrons_per_atom": 5.7, "centre_eV": -3.56, "lower_mark_eV": -5.8, "upper_mark_eV": -0.9}}, "shares_within_0.3_eV_of_the_valence_band_top_percent": {"Tc 4d": 64, "F 2p": 34, "the rest": 2}, "shares_within_0.3_eV_of_the_conduction_band_bottom_percent": {"Tc 4d": 81, "F 2p": 17, "the rest": 2}, "shares_of_the_highest_filled_state_percent": {"Tc 4d": 64, "F 2p": 35, "the rest": 1}, "shares_of_the_lowest_empty_state_percent": {"Tc 4d": 81, "F 2p": 16, "the rest": 3}, "other_spins_edge_below_the_valence_band_top_eV": 0.66, "other_spins_edge_above_the_conduction_band_bottom_eV": 1.47, "top_and_bottom_have_opposite_spins": true}, "ground_state": {"method": "r²SCAN", "program": "our DFT code", "energy_above_hull_meV_per_atom": 0, "magnetic_order": "ferromagnetic", "kind_of_order_is_decided_in_this_method": false}, "notes_on_the_results": {"notes": ["The highest energy at which Cs 5p holds most of the states is −5.94 eV, with no empty range between that and the next filled states.", "The remaining notes are on the crystal's structure and ground state.", "The magnetic order is undecided, since the lowest states are too close to rank with confidence.", "The gap depends on the order: in r²SCAN and on the same k-points, another state, with opposed spins and no net moment, has a gap that is 0.07 eV wider.", "Without a U, the gap in r²SCAN of a compound with moments on an open d shell can be several times too narrow."]}, "run_times": {"this_property": ["Our DFT code, r²SCAN single point with density of states (22 atoms, 36 k-points, 441-point k-mesh for the density of states, spin-polarised): 65 s on 16 vCPUs (Intel Xeon)."]}}